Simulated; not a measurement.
{"material": "amorphous SiO₂/largely crystalline HfO₂ with an oxide layer of 75% Ba and 25% Yb", "family": "dipole layers between amorphous silica and largely crystalline hafnia", "design": {"dopant": "Yb", "codopant": "Ba", "share": 75}, "added_cations_1e14_per_cm2": {"Ba": 5.44, "Yb": 1.81}, "method": "Learned potentials made this structure. NEP89 quenched the two films, and PET-MAD relaxed them, and then, with every mass set to 25 u, melted the middle of the stack at 5000 K, held it at 3200 K for 4.5 ps, cooled it to 1400 K in 9 ps and then to 100 K, and relaxed it. r²SCAN in VASP at 420 eV (PAW, Γ point, dipole correction) then relaxed it for up to 12 steps, towards 0.12 eV/Å. Atoms tagged 0 stayed where the potentials put them, and those tagged 2 moved as one body. A threshold shift is the vacuum step of a blank, which is the same stack with a layer of HfO₂, less this stack's. The learned potential is poor for open 4f shells, so it melted Lu in place of Yb, and only the DFT relaxation tells the two apart. There Yb is trivalent, with its 4f electrons held in the core, so their levels are left out of the gap. Our DFT code has no PAW file of Eu, Gd or Yb with 4f in the core, so VASP calculated these cells. The undoped ones are our DFT code's.", "check_against_measurements": "This method missed its check: for six elements, differences between mean shifts were 0.32 V off, where 0.25 was allowed and predicting no change gives 0.44. That supports a large change's direction, and not its size. The other quantities are unchecked. No measured shift was compared for Ba. No measured shift was compared for Yb.", "limits": "There is no silicon channel, gate metal or fixed charge, and the layer was put at the interface by hand. The potentials have no explicit long-range electrostatics. PET-MAD's energies favour large dipoles more than r²SCAN's do, so it probably exaggerates differences between layers. The slab's free faces can set its gap. The melt's height is fixed by an assumed volume for each oxide, which the added thickness mostly repeats.", "note": "This is one small glass. Its step scatters from glass to glass by 0.6 to 1.2 V, depending on the layer, so only the mean of many is a prediction. A state's shares are of its weight inside VASP's PAW spheres, and another division would give other shares.", "zero_of_the_shifts": "The blank only adds HfO₂ to HfO₂, which should shift nothing, yet its vacuum step lies 0.26 ± 0.05 V from that of the stack with no layer, for an unknown cause. So the zero of these shifts is unsure by about that much, and those from the blank were mostly more negative than the measured ones.", "threshold_shift_of_all_cells_V": {"mean": -1.179, "standard_error": 0.086, "cells": 127, "mean_from_the_stack_with_no_layer": -0.911}, "r2SCAN": {"vacuum_step_hafnia_less_silica_eV": -0.363, "slab_gap_eV": 3.984, "highest_filled_state_shares": {"Si": 0.0, "O": 0.88, "Hf": 0.07, "Ba": 0.0, "Yb": 0.05}, "lowest_empty_state_shares": {"Si": 0.0, "O": 0.14, "Hf": 0.86, "Ba": 0.0, "Yb": 0.0}, "threshold_shift_V": -0.878, "largest_force_left_eV_per_angstrom": 0.719, "dopants": {"Ba": {"effective_coordination_number": 5.34, "oxygen_bond_angstrom": 2.704, "share_of_its_oxygens_on_Si": 0.61, "share_of_its_oxygens_on_Hf": 0.52}, "Yb": {"effective_coordination_number": 5.67, "oxygen_bond_angstrom": 2.222, "share_of_its_oxygens_on_Si": 0.25, "share_of_its_oxygens_on_Hf": 0.92}}, "Si_O_Si_bridges": 42, "oxygens_on_one_Si": 12, "O_O_bonds": 0}, "structure_from_the_learned_potentials": {"cell_angstrom": [10.5, 10.5, 30.0], "elements": "Si Si O O O O Si Si O Si Si Si O O Si O O O O O Si Si Si O Si Si O O Si Si O Si O O O O O Si Si O O O O O O O O O O O Si O Si O O O Si O O O Si O O O O O O O O Si Si O O O O O Hf Hf Hf O O O Hf O O O O O Hf O Hf O Hf O O O O Hf O O Hf O Hf Hf Hf O O Hf Hf O Hf O O O O O Hf O O O O O Hf Hf Hf O Hf O Hf O O O O O O Hf O O O O O Hf O Hf O Ba O O O Ba Ba Ba O Yb Ba Yb O Ba O O O", "tags": "11101110100010000010101010011111000100001110011001001010010111100110010111211111121212222121212112221222111211222212111221212112221111222222112111111111111111111", "positions_angstrom": [[0.32, 0.472, 11.295], [8.255, 0.949, 9.452], [2.122, 5.774, 9.883], [2.651, 1.291, 7.484], [3.299, 8.084, 14.025], [9.861, 0.89, 14.784], [3.836, 9.158, 12.89], [8.625, 1.405, 6.374], [7.783, 7.719, 13.108], [2.862, 2.906, 7.414], [1.826, 6.92, 8.767], [10.411, 3.842, 6.325], [5.486, 8.974, 12.576], [6.499, 3.457, 7.648], [7.624, 4.631, 7.692], [4.256, 3.054, 6.493], [7.015, 5.874, 6.868], [8.949, 10.359, 5.952], [3.654, 0.192, 13.269], [7.37, 8.236, 5.826], [8.428, 1.499, 14.358], [3.783, 0.12, 7.522], [3.424, 4.804, 9.886], [3.461, 9.398, 6.49], [6.617, 7.857, 12.064], [7.291, 8.768, 9.032], [8.755, 1.414, 8.018], [0.971, 7.43, 15.355], [9.978, 3.246, 12.461], [7.893, 3.871, 10.479], [8.616, 2.652, 13.176], [3.285, 5.037, 17.142], [2.096, 7.242, 5.621], [6.136, 8.044, 8.142], [7.091, 1.838, 5.888], [0.299, 4.177, 13.435], [9.135, 4.276, 7.238], [0.604, 6.722, 6.108], [6.324, 7.329, 6.679], [3.176, 3.6, 8.873], [3.296, 6.355, 16.128], [7.263, 0.521, 13.877], [7.612, 2.278, 10.162], [7.843, 4.937, 9.256], [9.776, 2.42, 5.743], [7.235, 8.14, 10.538], [1.562, 8.354, 9.471], [1.421, 3.504, 6.908], [3.222, 7.095, 7.944], [9.317, 4.075, 11.189], [3.409, 7.758, 6.466], [8.639, 8.682, 8.073], [5.356, 5.211, 11.164], [4.869, 7.239, 5.957], [3.192, 8.858, 11.398], [10.0, 7.893, 5.844], [8.78, 8.806, 6.425], [1.649, 0.332, 10.321], [7.026, 10.352, 9.28], [6.575, 4.166, 11.407], [2.563, 7.694, 15.499], [5.651, 6.529, 11.983], [3.917, 4.39, 11.434], [5.224, 0.85, 7.297], [3.758, 9.966, 8.982], [0.393, 2.003, 11.907], [4.894, 5.516, 9.612], [0.204, 5.249, 5.488], [0.657, 6.54, 7.726], [2.562, 9.524, 10.055], [5.748, 2.313, 6.776], [9.451, 0.398, 10.36], [9.096, 9.473, 16.53], [3.915, 3.09, 20.181], [7.928, 2.582, 24.507], [6.382, 6.152, 20.879], [7.768, 6.123, 18.094], [4.99, 4.763, 20.126], [2.31, 7.887, 20.319], [1.919, 4.942, 18.091], [10.198, 3.972, 19.197], [2.678, 6.087, 24.5], [8.711, 7.981, 20.65], [10.369, 2.585, 24.45], [2.884, 0.979, 18.531], [7.93, 6.081, 24.502], [2.671, 9.586, 24.504], [10.323, 7.838, 22.493], [9.074, 7.834, 24.079], [3.212, 3.562, 16.448], [6.487, 9.582, 22.979], [6.71, 2.72, 20.901], [9.075, 0.831, 24.082], [9.039, 5.921, 20.348], [7.6, 4.329, 22.69], [7.425, 7.822, 19.089], [9.706, 6.376, 17.551], [3.821, 0.833, 24.08], [5.073, 0.832, 22.495], [7.603, 0.83, 22.693], [0.053, 0.581, 20.29], [5.074, 7.831, 22.493], [3.821, 7.835, 24.076], [3.824, 4.334, 24.081], [7.276, 0.83, 20.131], [2.601, 9.06, 16.432], [8.882, 9.968, 20.601], [1.238, 6.087, 22.973], [5.449, 7.98, 20.024], [1.354, 6.165, 20.914], [6.488, 6.081, 22.978], [7.602, 7.833, 22.691], [5.073, 4.332, 22.496], [10.325, 0.833, 22.494], [1.899, 7.483, 18.49], [10.37, 6.086, 24.447], [0.381, 5.885, 19.183], [6.52, 9.465, 20.925], [1.482, 2.035, 20.596], [2.351, 7.838, 22.685], [2.353, 0.836, 22.688], [3.808, 9.312, 20.113], [6.487, 2.579, 22.98], [3.629, 1.142, 20.391], [1.235, 9.587, 22.974], [7.162, 4.376, 18.975], [3.99, 9.867, 17.747], [10.366, 9.587, 24.449], [1.238, 2.586, 22.976], [2.676, 2.586, 24.505], [10.276, 7.979, 19.505], [5.042, 0.177, 16.413], [1.346, 9.632, 20.934], [5.342, 0.83, 19.372], [5.112, 9.582, 24.447], [9.075, 4.331, 24.077], [5.118, 2.582, 24.453], [5.12, 6.086, 24.453], [7.923, 9.582, 24.512], [2.352, 4.335, 22.69], [0.201, 0.184, 18.341], [8.52, 3.922, 20.464], [10.324, 4.332, 22.491], [9.357, 0.918, 16.937], [0.35, 9.847, 12.386], [10.341, 7.576, 12.981], [5.127, 8.276, 18.077], [7.834, 1.064, 18.257], [3.949, 6.539, 20.296], [5.76, 2.519, 17.162], [9.641, 4.507, 15.693], [5.744, 1.273, 12.18], [7.27, 6.093, 16.296], [0.266, 8.483, 17.357], [1.879, 1.623, 14.703], [1.573, 2.823, 18.413], [4.604, 5.015, 18.138], [6.788, 8.745, 15.581], [8.026, 2.267, 15.767], [0.333, 2.388, 16.793], [9.08, 2.009, 20.444]]}, "structure_after_r2SCAN": {"cell_angstrom": [10.5, 10.5, 30.0], "elements": "Si Si O O O O Si Si O Si Si Si O O Si O O O O O Si Si Si O Si Si O O Si Si O Si O O O O O Si Si O O O O O O O O O O O Si O Si O O O Si O O O Si O O O O O O O O Si Si O O O O O Hf Hf Hf O O O Hf O O O O O Hf O Hf O Hf O O O O Hf O O Hf O Hf Hf Hf O O Hf Hf O Hf O O O O O Hf O O O O O Hf Hf Hf O Hf O Hf O O O O O O Hf O O O O O Hf O Hf O Ba O O O Ba Ba Ba O Yb Ba Yb O Ba O O O", "tags": "11101110100010000010101010011111000100001110011001001010010111100110010111211111121212222121212112221222111211222212111221212112221111222222112111111111111111111", "positions_angstrom": [[0.408, 0.654, 11.112], [8.239, 0.975, 9.458], [2.12, 5.762, 9.859], [2.651, 1.291, 7.484], [3.489, 8.299, 14.024], [10.141, 0.94, 14.675], [3.87, 9.341, 12.823], [8.625, 1.405, 6.374], [7.606, 7.744, 13.178], [2.862, 2.906, 7.414], [1.826, 6.92, 8.767], [10.411, 3.842, 6.325], [5.482, 9.118, 12.413], [6.499, 3.457, 7.648], [7.624, 4.631, 7.692], [4.256, 3.054, 6.493], [7.015, 5.874, 6.868], [8.949, 10.359, 5.952], [3.767, 0.396, 13.186], [7.37, 8.236, 5.826], [8.678, 1.436, 14.213], [3.783, 0.12, 7.522], [3.425, 4.808, 9.882], [3.461, 9.398, 6.49], [6.556, 7.919, 12.03], [7.291, 8.768, 9.032], [8.755, 1.414, 8.018], [1.241, 7.594, 15.436], [10.057, 3.287, 12.348], [7.898, 3.926, 10.509], [8.725, 2.51, 12.967], [3.61, 5.213, 17.02], [2.096, 7.242, 5.621], [6.136, 8.044, 8.142], [7.091, 1.838, 5.888], [0.397, 4.007, 13.486], [9.135, 4.276, 7.238], [0.604, 6.722, 6.108], [6.324, 7.329, 6.679], [3.176, 3.6, 8.873], [3.629, 6.571, 16.075], [7.639, 0.297, 13.779], [7.627, 2.329, 10.166], [7.843, 4.937, 9.256], [9.776, 2.42, 5.743], [7.244, 8.13, 10.528], [1.567, 8.366, 9.437], [1.421, 3.504, 6.908], [3.222, 7.095, 7.944], [9.302, 4.219, 11.22], [3.409, 7.758, 6.466], [8.639, 8.682, 8.073], [5.34, 5.256, 11.159], [4.869, 7.239, 5.957], [3.114, 8.995, 11.416], [10.0, 7.893, 5.844], [8.78, 8.806, 6.425], [1.636, 0.416, 10.053], [7.026, 10.352, 9.28], [6.579, 4.234, 11.436], [2.826, 7.892, 15.502], [5.554, 6.612, 11.94], [3.909, 4.423, 11.435], [5.224, 0.85, 7.297], [3.758, 9.966, 8.982], [0.502, 2.217, 11.558], [4.898, 5.508, 9.588], [0.204, 5.249, 5.488], [0.657, 6.54, 7.726], [2.533, 9.561, 10.017], [5.748, 2.313, 6.776], [9.448, 0.429, 10.347], [9.369, 9.544, 16.294], [4.026, 3.244, 20.088], [8.161, 2.799, 24.305], [6.536, 6.207, 20.606], [8.025, 6.338, 18.034], [4.938, 5.017, 20.138], [2.468, 8.13, 20.139], [2.221, 5.046, 17.923], [10.6, 4.125, 19.169], [2.911, 6.304, 24.299], [9.091, 8.148, 20.53], [10.602, 2.802, 24.248], [3.019, 1.141, 18.431], [8.163, 6.298, 24.3], [2.904, 9.803, 24.302], [10.556, 8.055, 22.291], [9.307, 8.051, 23.878], [3.619, 3.801, 16.224], [6.72, 9.799, 22.778], [6.952, 2.948, 20.674], [9.308, 1.048, 23.88], [9.287, 6.106, 20.158], [7.834, 4.546, 22.488], [7.685, 8.026, 19.093], [9.952, 6.587, 17.483], [4.054, 1.05, 23.878], [5.306, 1.049, 22.293], [7.836, 1.047, 22.492], [0.204, 0.758, 20.121], [5.307, 8.048, 22.291], [4.054, 8.052, 23.875], [4.057, 4.551, 23.88], [7.439, 1.013, 19.954], [2.88, 9.261, 16.432], [9.067, 10.127, 20.499], [1.471, 6.304, 22.772], [5.674, 8.197, 19.892], [1.582, 6.363, 20.752], [6.721, 6.298, 22.777], [7.835, 8.05, 22.49], [5.306, 4.549, 22.295], [10.558, 1.05, 22.292], [2.174, 7.556, 18.327], [10.603, 6.303, 24.245], [0.702, 6.017, 19.003], [6.625, 9.746, 20.752], [1.657, 2.184, 20.458], [2.584, 8.054, 22.484], [2.586, 1.053, 22.486], [4.002, 9.515, 19.949], [6.72, 2.796, 22.778], [3.748, 1.29, 20.294], [1.468, 9.804, 22.773], [7.893, 4.419, 18.498], [4.268, 10.177, 17.666], [10.599, 9.804, 24.247], [1.471, 2.802, 22.775], [2.909, 2.803, 24.304], [10.684, 8.188, 19.44], [5.236, 0.471, 16.261], [1.598, 9.906, 20.764], [5.492, 1.049, 19.188], [5.345, 9.799, 24.245], [9.308, 4.547, 23.875], [5.351, 2.799, 24.252], [5.353, 6.303, 24.251], [8.156, 9.799, 24.31], [2.585, 4.552, 22.488], [0.382, 0.282, 18.186], [8.798, 4.093, 20.228], [10.557, 4.548, 22.29], [9.569, 1.011, 16.786], [0.597, 10.167, 12.298], [9.961, 8.591, 13.782], [5.406, 8.556, 17.968], [8.023, 1.094, 18.092], [4.092, 6.823, 20.23], [6.037, 2.776, 17.103], [9.667, 4.636, 15.634], [5.97, 1.311, 12.311], [7.521, 6.324, 16.235], [0.533, 8.656, 17.29], [2.074, 1.988, 14.528], [1.767, 2.97, 18.306], [4.869, 5.187, 18.111], [6.788, 8.849, 15.574], [8.2, 2.254, 15.57], [0.465, 2.552, 16.704], [9.279, 2.167, 20.182]]}, "run_times": ["melt and quench of 2 cells with the learned potential PET-MAD, 64 runs (161 atoms): 2,278 to 5,481 s each on 4 vCPUs (AMD EPYC, Intel Xeon).", "r²SCAN relaxation in VASP, 127 runs (161 atoms): 1,347 to 9,140 s each on 16 vCPUs (AMD EPYC, Intel Xeon).", "HSE06 single point in VASP, 4 runs (161 atoms): 1,898 to 2,344 s each on 16 vCPUs (AMD EPYC)."]}